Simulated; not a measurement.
{"formula": "Ca8Ir2Zn", "space_group": "Cm", "property": "Mössbauer parameters", "of": {"nucleus": "193Ir"}, "method": {"name": "r²SCAN", "program": "dft", "known_error": "These runs use's own PAW data, which differ from the ground state's."}, "notes": ["Spin–orbit coupling is left out, which can move the gradients at and beside Ir. In our tests it moved some heavy elements' by next to nothing, and Bi's in Bi₂Se₃ by over half."], "values": {"sites": {"Ir": {"isomer_shift_mm_per_s": 2.3, "quadrupole_splitting_mm_per_s": -1.13, "Vzz_1e21_V_per_m2": -7.23, "asymmetry": 0.28, "Vzz_axis": "at 75° to its shortest bond (to Ca)"}}}, "structure": {"cell": {"a": 8.939, "b": 13.085, "c": 5.783, "beta": 103.7}, "sites": [["Ca", "2a", 0, 0, 0], ["Ca", "2a", 0.2397, 0, 0.5796], ["Ca", "4b", 0.1166, 0.2578, 0.7851], ["Ca", "4b", 0.3144, 0.3639, 0.3689], ["Ca", "4b", 0.4199, 0.1368, 0.1989], ["Ir", "4b", 0.1179, 0.1849, 0.2872], ["Zn", "2a", 0.6176, 0, 0.8753]], "relaxed_in": "r²SCAN", "starting_structure": "a calculated one from the Alexandria database"}, "ground_state": {"method": "r²SCAN", "program": "dft", "energy_above_hull_meV_per_atom": 59, "magnetic_order": "none"}, "notes_on_the_results": {"notes": ["The parameters are for atoms at rest. Velocities are for the γ ray of 73 keV. The splitting has the sign of eQVzz, for the ground level's tabulated quadrupole moment Q of +751 mb (Stone, IAEA, INDC(NDS)-0833, 2021).", "By Löwdin's projections in the DFT code, Ir's d orbitals hold 8.41 electrons, and dxy + dx²−y² − (dxz + dyz)/2 − dz² is 0.00, with z along the axis of Vzz. These counts move charge from anions to cations, so they compare only between sites with like neighbours, and to about 0.03 electron. A positive imbalance makes Vzz more positive, but uneven p orbitals, which aren't counted, often outweigh it.", "The isomer shift is against Ir metal, from the density at the nucleus by a straight line that is fitted to the measured shifts of 7 sites. So few sites make the known error itself unsure, and five of them are complex ions, which we calculated in salts of our own choice."]}, "run_times": {"this_property": ["r²SCAN single point with electric field gradients (11 atoms, 640 k-points): 5.1 min on 4 vCPUs (Intel Xeon).", "r²SCAN single point with electric field gradients on a coarser k-mesh as a check (11 atoms, 324 k-points): 57 s on 4 vCPUs (Intel Xeon).", "r²SCAN single point (11 atoms, 324 k-points): 32 s on 16 vCPUs (AMD EPYC).", "Together these used 33 vCPU-minutes."]}}